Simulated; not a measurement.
{"formula": "ThS2", "space_group": "Pnma", "property": "relaxed structure and formation energy", "method": {"name": "r²SCAN", "program": "our DFT code", "known_error": "On compounds other than oxides and halides in our tests, it missed measured formation enthalpies by 0.06 eV per atom and volumes by 1.6% on average. Its competing phases and elements may have used one too. Put on one zero, their energies agreed within 0.13 meV per atom in nine of ten, but about one magnetic run in fifty ended in another state."}, "notes": ["A learned potential took the relaxation's first steps, and DFT finished it. No distortion of lower symmetry was looked for, except any that an order of spins or orbitals brings, so the crystal may be unstable against one.", "The values with spin–orbit coupling rest on a further run, with no atom moved. All the others leave it out. In our tests on ThN and ThTe, the coupling raised the formation energy by 0.01 eV per atom in our DFT code, but by 0.06 and 0.03 in VASP.", "The hull is built from a list of measured and predicted phases of these elements, in the same method. Most of those were relaxed by a learned potential and then loosely by DFT, which in a few left the potential's cell as it was.", "In our tests the cohesive energies of Th to Cm missed by up to 1 eV per atom.", "A label such as S1 counts that element's sites, in the structure's order.", "The formation energy is relative to fcc Th and orthorhombic S₈.", "A real form can lie above another if it is made at high pressure or temperature. DFT can also misrank two forms, as r²SCAN puts rutile above anatase, and hcp Co above bcc.", "Thorium has no stable isotope, so this crystal is radioactive.", "The gap in r²SCAN is typically 20 to 30% too narrow, by our tests."], "structure": {"cell": {"a": 7.287, "b": 4.31, "c": 8.648}, "sites": [["Th", "4c", 0.2499, 0.25, 0.1163], ["S", "4c", 0.3605, 0.25, 0.4287], ["S", "4c", 0.4729, 0.25, 0.8354]], "relaxed_in": "r²SCAN", "before_relaxation": {"source": "a measured one from the Crystallography Open Database", "space_group": "Pnma", "cell": {"a": 7.267, "b": 4.273, "c": 8.615}, "sites": [["Th", "4c", 0.2474, 0.25, 0.1198], ["S", "4c", 0.3597, 0.25, 0.4302], ["S", "4c", 0.4703, 0.25, 0.8338]]}}, "values": {"formation_energy_eV_per_atom": -2.302, "energy_above_hull_meV_per_atom": 13, "cohesive_energy_eV_per_atom": 6.25, "band_gap_eV": 1.42, "gap_is_direct": true, "least_direct_gap_eV": 1.42, "density_g_per_cm3": 7.24, "volume_Å3_per_atom": 22.63, "magnetic_order": "none", "formation_energy_with_spin_orbit_eV_per_atom": -2.299, "band_gap_with_spin_orbit_eV": 1.35, "least_direct_gap_with_spin_orbit_eV": 1.35, "dimensions_of_bonding": 3, "is_polar": false, "nearest_neighbours_Å": {"Th–S": 2.82}, "neighbours": {"Th": "9 S at 2.82 to 3.30 Å", "S1": "4 Th (3 at 2.82 and 1 at 2.86 Å)", "S2": "5 Th (1 at 2.92, 2 at 2.98 and 2 at 3.30 Å)"}, "lowest_mixture_of_other_formulas": [{"formula": "Th7S12", "space_group": "P-6", "share_of_atoms": 0.576, "formation_energy_eV_per_atom": -2.288, "structure_is_from": "the Materials Project"}, {"formula": "Th2S5", "space_group": "Pbcn", "share_of_atoms": 0.424, "formation_energy_eV_per_atom": -2.005, "structure_is_from": "the Materials Project"}], "energy_above_that_mixture_meV_per_atom": -134}, "measured": ["Measured at an unlisted temperature: a = 7.267 Å, b = 4.273 Å and c = 8.615 Å (Zeitschrift für Naturforschung A 39, 778, 1984; COD 7222862). The relaxed volume is 1.5% larger. In the measured cell, the relaxed fractional coordinates put every atom within 0.04 Å of its measured place.", "The measured melting point is 2178 K (quoted by WebElements).", "Measured: cohesive energy 6.15 eV per atom (heats of formation).", "Measured: density 7.3 g/cm³ (pycnometry).", "Measured: density 7.36 g/cm³ (orthorhombic).", "Measured: formation enthalpy -626.3 kJ/mol (298 K).", "Measured: formation enthalpy -626.3 kJ/mol, or -2.164 eV/atom (298 K).", "Measured: volume 22.25 Å³/atom (diffraction).", "Measured: volume 22.29 Å³/atom (diffraction)."], "notes_on_the_results": {"notes": ["Through its 9 S, Th shares faces with 4 Th, edges with 8 Th, and corners with 4 Th.", "The crystal lies 13 meV per atom above another structure of this formula, one from Alexandria in space group Fm-3m. That structure has a formation energy of −2.315 eV per atom and 24.8 Å³ per atom, and is listed with 3 atoms in its primitive cell. On its own mesh of k-points, that structure's gap is 3.0 eV in r²SCAN.", "The relaxed crystal is itself among the listed phases, one from the Materials Project, and the Materials Project or the COD lists a sample in its space group.", "No moments survive from a start with parallel spins.", "The band gap is direct, at Γ."]}, "run_times": {"relaxation_and_ground_state": ["Our DFT code, r²SCAN single point, 3 runs (12 atoms): from 7 s (24 k-points) to 14 s (32 k-points, spin-polarised) on 4 vCPUs (AMD EPYC), summing to 34 s.", "Our DFT code, r²SCAN relaxation (12 atoms, 32 k-points, 5 steps): 11 s on 4 vCPUs (AMD EPYC).", "Our DFT code, r²SCAN single point with band energies (12 atoms, 32 k-points, bands at 69 k-points): 9 s on 16 vCPUs (AMD EPYC).", "Our DFT code, r²SCAN single point with band energies (12 atoms, 32 k-points, bands at 14 k-points): 11 s on 4 vCPUs (AMD EPYC).", "Our DFT code, r²SCAN+SOC single point with band energies (12 atoms, 24 k-points, bands at 13 k-points): 9 s on 16 vCPUs (AMD EPYC).", "Together these used 8.5 vCPU-minutes."]}}